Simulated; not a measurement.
{"formula": "FeIn(BO3)2", "space_group": "R-3", "property": "magnetic ground state among collinear orders", "method": {"name": "r²SCAN+U (U = 2.5 eV on Fe)", "program": "dft", "known_error": "On oxides and halides with a U in our tests, it told rightly whether a magnet has a net moment or is an antiferromagnet in 158 of 184, missed measured ordered moments by 0.3 μB on average, and gave an order to 10 of 11 that really have none. Its competing phases and elements may have used one too. Put on one zero, their energies agreed within 0.13 meV per atom in nine of ten, but about one magnetic run in fifty ended in another state."}, "notes": ["The moments are spins alone, and a site's is that within a sphere whose radius is about 0.4 of its atom's shortest bond.", "In our tests on oxides, the gap in r²SCAN with a U missed measured ones by 0.5 eV on average, and was about as often too wide as too narrow.", "The nearest spins form triangles, whose three spins can't all be opposed. So a non-collinear order, which this search leaves out, may be lower."], "caution": "Some of these results are doubtful; see the notes after them.", "values": {"magnetic_order": "antiferromagnetic", "kind_of_order_is_decided_in_this_method": true, "net_moment_μB_per_formula_unit": 0.0, "site_moments_μB": {"Fe": [4.08, -4.08], "O": [0.06, -0.06]}, "list_of_orders": [{"order": "the ground state's order (spins opposed in 2/3 of the Fe–Fe pairs at 4.74 Å and 2/3 at 5.71 Å)", "energy_meV_per_magnetic_atom": -7.1}, {"order": "spins opposed in 2/3 of the Fe–Fe pairs at 4.74 Å and 1/3 at 5.71 Å", "energy_meV_per_magnetic_atom": -6.5}, {"order": "spins opposed in none of the Fe–Fe pairs at 4.74 Å and all at 5.71 Å", "energy_meV_per_magnetic_atom": -2.2}, {"order": "parallel spins", "energy_meV_per_magnetic_atom": 0}]}, "structure": {"cell": {"a": 4.74, "c": 15.019}, "sites": [["Fe", "3a", 0, 0, 0], ["In", "3b", 0, 0, 0.5], ["B", "6c", 0, 0, 0.2541], ["O", "18f", 0.0162, 0.2981, 0.7468]], "relaxed_in": "r²SCAN+U (U = 2.5 eV on Fe)", "starting_structure": "a calculated one, made by putting other elements into a structure from the Materials Project or the Crystallography Open Database and relaxing it with the learned potential PET-OMat"}, "ground_state": {"method": "r²SCAN+U", "program": "dft", "energy_above_hull_meV_per_atom": 3}, "notes_on_the_results": {"notes": ["By their coarse meshes of k-points, the list's energies can be several meV off.", "Spins are opposed in 2/3 of the Fe–Fe pairs at 4.74 Å and in 2/3 at 5.71 Å. The spins form alternating (012) layers, 3.6 Å apart.", "This is the lowest state found from five collinear starts. The list's distances and energies, per Fe, are from rougher runs with fewer k-points, on the structure relaxed from parallel spins. With the full k-points, and relaxed only where that promised a gain, this state lies 7.1 meV per Fe below parallel spins. Relaxing this order promised next to no gain, so its structure is the one to which the parallel start relaxed. The list leaves out the state without moments, which lies at +2823."]}}